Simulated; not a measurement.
{"formula": "Sr5AgAu2", "space_group": "I4/mcm", "property": "optical response and colour of a metal", "method": {"name": "r²SCAN", "program": "dft", "known_error": "In our tests on 21 metals, its reflectance near 633 nm missed the measured one by 4 percentage points in the median, but by 19 to 28 in copper, TiN and AuAl₂, and in an earlier test by 38 in VN."}, "notes": ["The spectrum is that of independent particles, without local fields or spin–orbit coupling. The free electrons' damping isn't calculated, but taken as 0.1 eV. The transitions between bands are smeared by 0.1 eV, and their lifetimes, which would smooth peaks and dips, are left out.", "A reflectance is a flat surface's at normal incidence, and the colour is that of its mirror reflection in daylight. They and ε are means over polarisations. The film is free-standing and has that mean ε, and the sunlight is AM1.5G. The sphere is far smaller than the wavelength, and a value for a range is a mean over photon energy.", "r²SCAN puts the filled d bands of Au too high, so any transitions from them begin too low, in a true metal by some tenths of an eV.", "The lowest plasmon is taken as the first energy at which ε₁ rises through zero with an ε₂ under 2, or under 5 if that zero is sharp. The strongest peak of energy loss can lie far higher."], "values": {"unscreened_plasma_energy_of_free_electrons_eV": 2.37, "least_unscreened_plasma_energy_over_polarisations_eV": 2.09, "polarisation_of_plasmon_and_onset": "across c", "lowest_plasmon_eV": 4.43, "interband_onset_eV": null, "width_of_clear_window_above_plasmon_eV": 0.0, "reflectance_percent": {"450 nm": 69, "550 nm": 73, "633 nm": 70, "650 nm": 71}, "permittivity_at_633_nm": {"ε1": -10, "ε2": 8.9}, "interband_ε2": {"0.5 eV": 61, "0.75 eV": 43, "1 eV": 39, "1.25 eV": 27, "1.5 eV": 19, "2 eV": 8.6, "3 eV": 1.6, "5 eV": 3.1}, "plasmonic_quality_−ε1/ε2_at_633_nm": 1.1, "colour_CIELAB": {"L*": 88, "a*": -3, "b*": 4, "C*": 5}, "sunlight_absorbed_by_an_opaque_piece_percent": 32, "daylight_through_a_10_nm_film_percent": 49, "width_of_hyperbolic_range_eV": 0.0, "absorption_of_a_small_sphere_in_water_um2_per_um3": {"400 to 700 nm": 61, "700 to 1350 nm": 5.3}, "mean_interband_ε2_from_800_to_2500_nm": 36}, "structure": {"cell": {"a": 8.361, "c": 15.738}, "sites": [["Sr", "4c", 0, 0, 0], ["Sr", "16l", 0.1688, 0.6688, 0.1402], ["Ag", "4a", 0, 0, 0.25], ["Au", "8h", 0.3743, 0.8743, 0]], "relaxed_in": "r²SCAN", "starting_structure": "a calculated one from the Alexandria database"}, "ground_state": {"method": "r²SCAN", "program": "dft", "energy_above_hull_meV_per_atom": 3, "magnetic_order": "none"}, "notes_on_the_results": {"notes": ["The free electrons' plasma energy is 2.37 eV (2.5 across c and 2.1 along c). The plasmon is given for light polarised across c, where the crystal conducts best. That polarisation's ε₁ first rises through zero at 3.22 eV, but with an ε₂ of 2.8 that is too damped to count as a plasmon. With such a loss a zero counts only if its width is under a fifth of its energy, and this one's width is 2.15 eV. The lowest zero that is sharp, or has little loss, is the plasmon at 4.43 eV. By axis, the lowest plasmons are: 4.43 eV (a zero at 3.22 eV is too damped) across c and 3.38 eV along c.", "Up to 8 eV, the mean ε₂ of the transitions between bands has local peaks of 3.4 at 3.5 eV and 4.7 at 5.4 eV. For light polarised across c, the ε₂ of the transitions between bands is already over 1 at 0.3 eV, the lowest energy that is looked at, so no onset is given. It is over 1 at the plasmon, so no clear window, in which it would stay under 1, opens there.", "At 633 nm, depending on the polarisation, it reflects 68% across c and 75% along c, a contrast of 7 points.", "Between 0.5 and 5 eV, a small sphere of it in water absorbs with its most prominent peak at 2.84 eV, where its cross-section for each volume is 166 μm² per μm³ and ε is −3.2 + 1.5i. The sphere's plasmon needs ε₁ near −3.5 and a small ε₂.", "From 4.11 eV to 4.43 eV, ε₁ is negative for one polarisation and positive for another, and that is the widest of several such stretches. But to count as hyperbolic it has to be larger in size than ε₂ in both, and no such range is 0.05 eV wide. Within that stretch it comes nearest at 4.21 eV, where ε is −0.92 + 2.2i across c and 0.53 + 1.1i along c."]}, "run_times": {"this_property": ["r²SCAN single point with independent-particle optics (16 atoms, 147 k-points, 304 bands, k·p interpolation between the k-points): 4.1 min on 4 vCPUs (AMD EPYC)."]}}